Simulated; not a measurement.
{"formula": "Sc2Te", "space_group": "Pnma", "property": "dilute substitutional solute", "of": {"solute": "Cu"}, "method": {"name": "r²SCAN supercell, relaxed in a fixed cell and corrected for its strain", "program": "dft", "known_error": "In pure non-magnetic metals, plain r²SCAN missed 22 measured heats of solution by 0.13 eV on average and up to 0.5, 32 changes of volume by 0.6 Å³ and up to 3.8, with transition metals' the worst, and 18 bindings with a vacancy by 0.07 eV and up to 0.2, and all three heats at saturation were 0.3 to 0.7 eV too high; no compound was checked."}, "notes": ["One atom of Cu took the place of one of Te or Sc in a supercell of 108 atoms that repeats every 10.7 Å, and the atoms were relaxed in the fixed cell. Each of nine unlike sites was calculated.", "An element's sites are numbered in the order in which the structure lists them.", "The values leave out spin–orbit coupling."], "values": {"replaces": "Te", "site": ["Te", "4c", 0.4248, 0.25, 0.1435], "heat_of_solution_from_its_element_eV": -0.44, "chemical_potential_of_the_replaced_atom_for_that_heat_from_its_element_eV": -2.72, "heat_of_solution_at_saturation_eV": 0.14, "change_of_volume_Å3_per_solute_atom": -6.0}, "structure": {"cell": {"a": 20.206, "b": 3.945, "c": 10.707}, "sites": [["Sc", "4c", 0.0091, 0.25, 0.1058], ["Sc", "4c", 0.1072, 0.25, 0.8401], ["Sc", "4c", 0.1642, 0.25, 0.5334], ["Sc", "4c", 0.2716, 0.25, 0.2535], ["Sc", "4c", 0.3633, 0.25, 0.5685], ["Sc", "4c", 0.4683, 0.25, 0.8795], ["Te", "4c", 0.1254, 0.25, 0.2764], ["Te", "4c", 0.2351, 0.25, 0.9685], ["Te", "4c", 0.4248, 0.25, 0.1435]], "relaxed_in": "r²SCAN", "starting_structure": "a calculated one from the Materials Project"}, "ground_state": {"method": "r²SCAN", "program": "dft", "energy_above_hull_meV_per_atom": 0, "magnetic_order": "none"}, "notes_on_the_results": {"notes": ["Its heat of solution on Te3 is −0.44 eV, counted from fcc Cu (space group Fm-3m), so dissolving it gives off heat. That is for the growth of the host that favours the solute most, with a chemical potential, counted from the element at 0 K, of −2.72 eV for Te, in equilibrium with solid Sc₈Te₃ from the Materials Project. The heat would be 0.19 eV on Sc1, 0.39 eV on Te2, 0.63 eV on Te1, 0.97 eV on Sc2, 1.07 eV on Sc3, 1.28 eV on Sc5, 1.38 eV on Sc4 and 1.41 eV on Sc6, in the growth that favours each. So those differences needn't be site preferences. The Cu prefers the site of Te3 to that of Sc1 by 0.70 eV where the host is grown poorest in Te, and the site of Te3 to that of Sc1 by 0.47 eV where it is poorest in Sc. At saturation the heat on Te3 is 0.14 eV, with chemical potentials, counted from the elements at 0 K, of −0.49 eV for Cu and −2.64 eV for Te, in equilibrium with solid Sc₆CuTe₂ from OQMD. That heat depends on how stable solid Sc₆CuTe₂ really is, for which only a predicted structure was used. The higher the heat at saturation, the less dissolves.", "With the Cu on Te3, relaxing moves the nearest atoms: 9 Sc by between 0.22 Å inwards and 0.05 Å outwards. The Cu ends 0.03 Å off the site, and as nearest neighbours has 9 Sc at 2.69 to 3.38 Å. By the cell's stress and the host's bulk modulus, each atom of Cu would shrink the crystal by 6.0 Å³, or 25% of a mean atom's volume. The Cu has next to no moment.", "On Sc1 the Cu would change the volume by −9.1 Å³, and has 10 Sc at 2.65 to 3.75 Å and 2 Te at 3.01 to 3.65 Å. On Te2 it would change the volume by −4.9 Å³, and has 8 Sc at 2.71 to 3.01 Å. On Te1 it would change the volume by −7.9 Å³, and has 7 Sc at 2.61 to 2.83 Å. On Sc2 it would change the volume by −6.4 Å³, ends 0.68 Å off the site, and has 5 Sc at 2.77 to 2.90 Å and 1 Te at 2.81 Å.", "No site between the atoms was calculated. Each cell was relaxed again after the Cu had been pushed 0.3 Å off its place, so that no symmetry could hold it. That lowered the cell's energy by 0.19 eV for the lone Cu on Sc4, and the results above are for that form. A lower form may still have been missed. Zero-point motion and the entropy of vibrations are left out."]}, "run_times": {"this_property": ["Choice of a supercell: 2 s on 16 vCPUs (AMD EPYC).", "r²SCAN single point (36 atoms, 216 k-points): 6.0 min on 4 vCPUs (Intel Xeon Platinum 8124M).", "r²SCAN single point, 16 runs: from 59 s (36 atoms, 216 k-points) to 37 min (108 atoms, 72 k-points, spin-polarised) on 16 vCPUs, summing to 2.4 h.", "r²SCAN single point, 6 runs (108 atoms, 72 k-points, spin-polarised): 17 to 64 min each on 32 vCPUs (Intel Xeon), summing to 3.3 h.", "r²SCAN relaxation in a fixed cell, 35 runs (108 atoms, 8 k-points): from 62 s (4 steps) to 51 min (spin-polarised, 15 steps) on 16 vCPUs (AMD EPYC), summing to 4.2 h.", "Together these used 213 vCPU-hours.", "Its runs, timed or not, include those on the perfect crystal, but not any shared ones behind its elements' energies and its competing phases."]}}